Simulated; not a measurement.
{"material": "amorphous SiO₂/largely crystalline HfO₂ with an oxide layer of 75% Ta and 25% Lu", "family": "dipole layers between amorphous silica and largely crystalline hafnia", "design": {"dopant": "Lu", "codopant": "Ta", "share": 75}, "added_cations_1e14_per_cm2": {"Lu": 1.81, "Ta": 5.44}, "method": "Learned potentials made this structure. NEP89 quenched the two films, and PET-MAD relaxed them, and then, with every mass set to 25 u, melted the middle of the stack at 5000 K, held it at 3200 K for 4.5 ps, cooled it to 1400 K in 9 ps and then to 100 K, and relaxed it. r²SCAN at 500 eV (PAW, Γ point, dipole correction) then relaxed it for up to 12 steps, towards 0.12 eV/Å. Atoms tagged 0 stayed where the potentials put them, and those tagged 2 moved as one body. The undoped stacks' and crystalline oxides' values were calculated beforehand in the DFT code, with the same PAW files. A threshold shift is the vacuum step of a blank, which is the same stack with a layer of HfO₂, less this stack's.", "check_against_measurements": "This method missed its check: for six elements, differences between mean shifts were 0.32 V off, where 0.25 was allowed and predicting no change gives 0.44. That supports a large change's direction, and not its size. The other quantities are unchecked. No measured shift was compared for Lu.", "limits": "There is no silicon channel, gate metal or fixed charge, and the layer was put at the interface by hand. The potentials have no explicit long-range electrostatics. PET-MAD's energies favour large dipoles more than r²SCAN's do, so it probably exaggerates differences between layers. The slab's free faces can set its gap. The melt's height is fixed by an assumed volume for each oxide, which the added thickness mostly repeats.", "note": "This is one small glass. Its step scatters from glass to glass by 0.6 to 1.2 V, depending on the layer, so only the mean of many is a prediction. A state's shares are as the DFT code divides it among the atoms, and another division would give other shares.", "zero_of_the_shifts": "The blank only adds HfO₂ to HfO₂, which should shift nothing, yet its vacuum step lies 0.26 ± 0.05 V from that of the stack with no layer, for an unknown cause. So the zero of these shifts is unsure by about that much, and those from the blank were mostly more negative than the measured ones.", "threshold_shift_of_all_cells_V": {"mean": 0.035, "standard_error": 0.078, "cells": 127, "mean_from_the_stack_with_no_layer": 0.296}, "r2SCAN": {"vacuum_step_hafnia_less_silica_eV": -2.348, "slab_gap_eV": 3.81, "highest_filled_state_shares": {"O": 0.93, "Si": 0.03, "Hf": 0.0, "Ta": 0.0, "Lu": 0.04}, "lowest_empty_state_shares": {"O": 0.36, "Si": 0.0, "Hf": 0.27, "Ta": 0.36, "Lu": 0.0}, "threshold_shift_V": 0.731, "largest_force_left_eV_per_angstrom": 0.218, "dopants": {"Lu": {"effective_coordination_number": 4.32, "oxygen_bond_angstrom": 2.162, "share_of_its_oxygens_on_Si": 0.7, "share_of_its_oxygens_on_Hf": 0.2}, "Ta": {"effective_coordination_number": 4.75, "oxygen_bond_angstrom": 1.925, "share_of_its_oxygens_on_Si": 0.21, "share_of_its_oxygens_on_Hf": 0.72}}, "Si_O_Si_bridges": 42, "oxygens_on_one_Si": 12, "O_O_bonds": 0}, "structure_from_the_learned_potentials": {"cell_angstrom": [10.5, 10.5, 30.0], "elements": "O O O O Si O Si O O O O O Si O O Si Si Si O Si Si O O O Si O Si O O Si O O O Si O O O O O Si Si O O Si O O O O O Si Si O O O O O O Si Si O Si O O O Si Si O O Si O O Si O O Hf Hf O O O O O O O O O Hf Hf O Hf O Hf Hf Hf Hf O O Hf O Hf O O O O O O O O Hf Hf O Hf Hf Hf O O O Hf O O O O O O Hf O Hf O O O O O O Hf Hf O O O Hf O O O O Hf Hf O Ta O O O Ta O Ta O O O Lu O O O O O O Lu Ta O Ta Ta O O O", "tags": "10110000110111101011100100001110110111110001000101110100000011100101001011211212112221121211122221221211121222221122222121121111121221211112221211111111111111111111111111", "positions_angstrom": [[0.405, 8.245, 12.266], [8.443, 6.073, 7.993], [5.858, 6.01, 13.107], [4.165, 8.661, 9.872], [9.724, 2.888, 8.474], [2.887, 0.908, 8.179], [4.263, 3.494, 7.146], [10.034, 6.24, 5.983], [2.021, 2.602, 13.483], [9.538, 0.078, 11.649], [4.219, 4.968, 6.48], [10.023, 6.647, 10.329], [3.506, 1.792, 9.433], [0.736, 1.476, 15.578], [2.167, 6.989, 10.592], [7.697, 0.242, 6.004], [1.625, 1.894, 12.038], [8.454, 5.959, 6.36], [7.961, 2.339, 11.539], [6.252, 8.929, 15.956], [4.935, 5.207, 11.97], [3.634, 6.554, 8.341], [2.22, 6.694, 6.177], [0.902, 9.443, 10.14], [1.938, 1.7, 7.092], [7.77, 4.581, 5.77], [6.352, 8.117, 6.264], [4.83, 7.526, 6.119], [8.027, 4.974, 10.563], [5.079, 9.877, 10.514], [5.925, 3.961, 11.616], [3.028, 2.708, 6.39], [8.914, 8.832, 9.18], [9.085, 5.612, 9.476], [8.655, 2.882, 7.287], [9.339, 1.734, 9.534], [3.618, 4.718, 12.68], [5.933, 4.48, 18.266], [2.489, 3.512, 15.895], [9.34, 1.615, 11.134], [7.491, 9.409, 8.647], [9.236, 10.458, 5.56], [0.541, 7.594, 8.078], [0.452, 9.74, 11.671], [6.641, 9.567, 5.532], [3.904, 3.24, 8.739], [10.012, 4.357, 9.109], [6.623, 9.715, 9.986], [6.643, 8.289, 7.846], [3.639, 7.12, 9.877], [7.529, 3.9, 11.692], [9.39, 2.064, 17.932], [7.672, 0.173, 7.638], [5.891, 8.418, 14.433], [0.144, 10.117, 7.845], [0.609, 8.67, 5.677], [5.844, 3.1, 6.976], [0.024, 8.908, 8.926], [0.727, 7.261, 6.477], [7.322, 1.73, 5.452], [0.758, 6.833, 11.429], [0.819, 5.694, 12.527], [4.686, 6.191, 10.712], [1.306, 0.767, 5.92], [0.179, 10.134, 6.215], [2.15, 2.073, 15.091], [0.671, 2.4, 7.893], [7.722, 5.518, 15.633], [3.73, 6.478, 6.744], [7.495, 7.1, 5.718], [4.7, 0.86, 9.932], [7.357, 3.101, 6.358], [3.795, 0.091, 19.415], [3.787, 3.686, 19.385], [7.435, 7.126, 24.12], [2.104, 3.807, 20.486], [7.644, 6.93, 19.212], [8.583, 1.877, 24.548], [7.376, 10.051, 16.081], [8.909, 3.628, 22.735], [2.773, 5.52, 17.639], [9.984, 8.832, 20.891], [3.333, 5.373, 24.546], [0.936, 3.624, 22.542], [0.896, 8.876, 24.501], [2.084, 0.018, 20.552], [7.519, 1.029, 17.465], [8.584, 8.875, 24.548], [5.774, 3.743, 20.288], [6.184, 3.629, 22.535], [0.45, 7.035, 20.406], [0.656, 5.049, 17.225], [7.356, 5.752, 17.709], [7.436, 3.627, 24.122], [3.339, 8.88, 24.544], [6.143, 8.878, 24.489], [4.775, 8.879, 23.015], [0.925, 3.73, 18.868], [10.027, 8.877, 23.026], [3.338, 1.877, 24.544], [2.241, 0.811, 17.581], [3.655, 3.627, 22.727], [5.247, 5.518, 20.956], [0.664, 6.752, 18.418], [1.035, 6.371, 15.64], [3.659, 7.127, 22.735], [0.508, 0.132, 19.39], [4.774, 1.879, 23.014], [7.438, 0.125, 24.121], [0.894, 1.878, 24.503], [10.026, 1.878, 23.027], [2.188, 3.625, 24.125], [5.801, 0.134, 20.283], [8.895, 10.148, 18.221], [8.908, 7.13, 22.73], [6.138, 5.378, 24.492], [2.188, 7.127, 24.126], [6.185, 7.125, 22.533], [0.937, 7.13, 22.541], [4.772, 7.168, 18.997], [3.658, 0.13, 22.728], [10.195, 5.212, 20.837], [0.223, 9.267, 16.456], [2.193, 0.126, 24.126], [2.123, 8.385, 20.085], [6.191, 7.356, 20.463], [7.488, 1.28, 19.615], [9.691, 1.761, 20.853], [5.141, 1.921, 20.941], [0.891, 5.381, 24.493], [9.192, 4.861, 17.879], [8.581, 5.38, 24.544], [4.772, 5.376, 23.017], [4.126, 3.985, 17.318], [6.142, 1.88, 24.488], [4.878, 2.061, 17.274], [7.688, 4.072, 20.041], [9.405, 3.382, 19.551], [5.913, 10.414, 18.238], [8.911, 0.127, 22.735], [0.937, 0.126, 22.546], [6.186, 0.126, 22.535], [0.271, 0.585, 17.335], [10.022, 5.38, 23.02], [4.829, 9.909, 12.092], [5.391, 6.46, 14.849], [1.56, 0.266, 12.318], [5.144, 4.874, 15.846], [3.604, 6.73, 14.728], [4.058, 0.407, 17.467], [10.284, 4.14, 15.471], [2.957, 7.079, 18.865], [8.153, 4.168, 13.201], [7.694, 2.529, 15.938], [7.465, 9.343, 20.493], [4.072, 9.819, 13.984], [0.124, 2.428, 11.733], [2.562, 2.143, 10.744], [2.8, 8.36, 17.368], [2.24, 1.904, 20.901], [2.315, 5.897, 20.349], [2.221, 8.977, 14.441], [2.097, 5.041, 13.991], [9.029, 10.453, 20.09], [4.76, 9.639, 16.159], [8.499, 3.956, 15.039], [1.591, 8.16, 15.922], [4.961, 8.888, 20.97], [6.339, 7.414, 16.616], [3.413, 1.059, 15.154]]}, "structure_after_r2SCAN": {"cell_angstrom": [10.5, 10.5, 30.0], "elements": "O O O O Si O Si O O O O O Si O O Si Si Si O Si Si O O O Si O Si O O Si O O O Si O O O O O Si Si O O Si O O O O O Si Si O O O O O O Si Si O Si O O O Si Si O O Si O O Si O O Hf Hf O O O O O O O O O Hf Hf O Hf O Hf Hf Hf Hf O O Hf O Hf O O O O O O O O Hf Hf O Hf Hf Hf O O O Hf O O O O O O Hf O Hf O O O O O O Hf Hf O O O Hf O O O O Hf Hf O Ta O O O Ta O Ta O O O Lu O O O O O O Lu Ta O Ta Ta O O O", "tags": "10110000110111101011100100001110110111110001000101110100000011100101001011211212112221121211122221221211121222221122222121121111121221211112221211111111111111111111111111", "positions_angstrom": [[0.408, 8.27, 12.243], [8.443, 6.073, 7.993], [6.062, 6.26, 12.971], [4.143, 8.705, 9.784], [9.724, 2.888, 8.474], [2.887, 0.908, 8.179], [4.263, 3.494, 7.146], [10.034, 6.24, 5.983], [2.143, 2.703, 13.324], [9.528, 0.107, 11.659], [4.219, 4.968, 6.48], [10.012, 6.655, 10.316], [3.511, 1.797, 9.409], [0.726, 1.951, 15.439], [2.169, 7.04, 10.567], [7.697, 0.242, 6.004], [1.627, 1.94, 11.975], [8.454, 5.959, 6.36], [7.957, 2.392, 11.576], [6.412, 9.482, 15.744], [5.031, 5.374, 11.996], [3.634, 6.554, 8.341], [2.22, 6.694, 6.177], [0.894, 9.466, 10.135], [1.938, 1.7, 7.092], [7.77, 4.581, 5.77], [6.352, 8.117, 6.264], [4.83, 7.526, 6.119], [7.975, 4.99, 10.467], [5.062, 9.894, 10.456], [5.932, 4.053, 11.683], [3.028, 2.708, 6.39], [8.914, 8.836, 9.188], [9.087, 5.619, 9.446], [8.655, 2.882, 7.287], [9.31, 1.757, 9.547], [3.774, 4.994, 12.866], [6.042, 4.626, 18.066], [2.696, 3.81, 15.629], [9.322, 1.646, 11.146], [7.491, 9.409, 8.647], [9.236, 10.458, 5.56], [0.541, 7.594, 8.078], [0.443, 9.776, 11.66], [6.641, 9.567, 5.532], [3.904, 3.24, 8.739], [10.012, 4.357, 9.109], [6.619, 9.716, 9.986], [6.643, 8.289, 7.846], [3.634, 7.165, 9.844], [7.537, 3.96, 11.64], [9.296, 2.579, 17.778], [7.672, 0.173, 7.638], [6.191, 8.888, 14.21], [0.144, 10.117, 7.845], [0.609, 8.67, 5.677], [5.844, 3.1, 6.976], [0.024, 8.908, 8.926], [0.727, 7.261, 6.477], [7.322, 1.73, 5.452], [0.755, 6.868, 11.383], [0.842, 5.721, 12.474], [4.695, 6.267, 10.698], [1.306, 0.767, 5.92], [0.179, 10.134, 6.215], [2.205, 2.36, 14.938], [0.671, 2.4, 7.893], [7.719, 5.991, 15.325], [3.73, 6.478, 6.744], [7.495, 7.1, 5.718], [4.726, 0.894, 9.909], [7.357, 3.101, 6.358], [3.764, 0.487, 19.158], [3.748, 4.16, 19.139], [7.391, 7.562, 23.875], [2.063, 4.257, 20.249], [7.554, 7.244, 18.973], [8.539, 2.313, 24.303], [7.381, 10.742, 15.822], [8.865, 4.064, 22.49], [2.715, 5.939, 17.413], [9.916, 9.264, 20.658], [3.289, 5.809, 24.301], [0.891, 4.06, 22.298], [0.852, 9.312, 24.256], [2.032, 0.471, 20.237], [7.394, 1.622, 17.287], [8.54, 9.311, 24.304], [5.772, 4.14, 20.088], [6.14, 4.065, 22.291], [0.424, 7.536, 20.156], [0.519, 5.514, 17.079], [7.177, 6.179, 17.402], [7.392, 4.063, 23.877], [3.295, 9.316, 24.3], [6.099, 9.314, 24.245], [4.731, 9.315, 22.77], [0.862, 4.197, 18.655], [9.983, 9.313, 22.781], [3.294, 2.313, 24.299], [2.164, 1.219, 17.492], [3.61, 4.063, 22.482], [5.19, 5.933, 20.713], [0.604, 7.305, 18.128], [1.026, 6.796, 15.492], [3.615, 7.563, 22.49], [0.374, 0.576, 19.204], [4.73, 2.315, 22.77], [7.394, 0.562, 23.877], [0.85, 2.314, 24.258], [9.982, 2.314, 22.782], [2.144, 4.061, 23.88], [5.703, 0.551, 20.03], [8.742, 10.68, 18.028], [8.864, 7.566, 22.485], [6.094, 5.814, 24.247], [2.144, 7.563, 23.881], [6.141, 7.561, 22.289], [0.893, 7.566, 22.296], [4.786, 7.518, 18.682], [3.614, 0.566, 22.483], [10.188, 5.67, 20.582], [-0.033, 9.779, 16.384], [2.149, 0.562, 23.882], [2.075, 8.824, 19.824], [6.154, 7.763, 20.216], [7.37, 1.775, 19.456], [9.609, 2.238, 20.638], [5.044, 2.338, 20.711], [0.847, 5.817, 24.249], [9.059, 5.325, 17.629], [8.537, 5.816, 24.3], [4.728, 5.812, 22.772], [4.162, 4.428, 17.139], [6.098, 2.316, 24.244], [4.828, 2.465, 17.016], [7.671, 4.576, 20.028], [9.324, 3.902, 19.412], [5.86, 10.873, 17.988], [8.867, 0.563, 22.491], [0.893, 0.562, 22.301], [6.142, 0.562, 22.29], [0.171, 1.11, 17.173], [9.978, 5.816, 22.776], [4.736, 9.889, 12.021], [5.673, 7.022, 14.617], [1.566, 0.311, 12.275], [5.226, 5.751, 16.014], [3.914, 7.453, 14.318], [4.0, 0.793, 17.157], [10.379, 4.56, 15.333], [2.961, 7.484, 18.611], [8.263, 4.384, 13.059], [7.631, 3.09, 15.778], [7.386, 9.758, 20.236], [3.934, 9.757, 13.888], [0.114, 2.457, 11.722], [2.548, 2.168, 10.68], [2.751, 8.841, 17.188], [2.192, 2.352, 20.621], [2.277, 6.358, 20.088], [1.941, 9.301, 14.451], [2.162, 5.446, 13.999], [8.922, 10.931, 19.871], [4.835, 9.945, 15.95], [8.573, 4.402, 14.888], [1.317, 8.608, 15.962], [4.895, 9.282, 20.719], [6.602, 8.008, 16.428], [3.326, 1.187, 15.146]]}, "run_times": ["melt and quench of 2 cells with the learned potential PET-MAD, 64 runs (170 atoms): 3,289 to 6,056 s each on 4 vCPUs (AMD EPYC, Intel Xeon).", "r²SCAN relaxation, 127 runs (170 atoms): 133 to 1,243 s each on 16 vCPUs (AMD EPYC, Intel Xeon).", "HSE06 single point, 4 runs (170 atoms): 658 to 1,104 s each on 16 vCPUs (AMD EPYC, Intel Xeon)."]}